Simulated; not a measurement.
{"formula": "V2Co9Ga", "space_group": "P4/mmm", "property": "optical response and colour of a metal", "method": {"name": "r²SCAN", "program": "dft", "known_error": "In our tests on 21 metals, its reflectance near 633 nm missed the measured one by 4 percentage points in the median, but by 19 to 28 in copper, TiN and AuAl₂, and in an earlier test by 38 in VN."}, "notes": ["The spectrum is that of independent particles, without local fields or spin–orbit coupling. The free electrons' damping isn't calculated, but taken as 0.1 eV. The transitions between bands are smeared by 0.1 eV, and their lifetimes, which would smooth peaks and dips, are left out.", "A reflectance is a flat surface's at normal incidence, and the colour is that of its mirror reflection in daylight. They and ε are means over polarisations. The film is free-standing and has that mean ε, and the sunlight is AM1.5G. The sphere is far smaller than the wavelength, and a value for a range is a mean over photon energy. The dip is the lowest clear local minimum from 390 to 750 nm, and its place is only rough.", "These are the figures of the magnetic order that is given, and can change much with that order. The plasma energy and colour can be far off if the moments are false.", "The lowest plasmon is taken as the first energy at which ε₁ rises through zero with an ε₂ under 2, or under 5 if that zero is sharp. The strongest peak of energy loss can lie far higher. Over 8 eV ε₁ often grazes zero, so the plasmon can be many eV wide, and another zero could have counted. Its energy hasn't been tested against measurement.", "The remaining notes are on the crystal's structure and ground state.", "r²SCAN puts the magnetic metals Cr, Fe and Co too low in energy beside many of their compounds, so one that has been made can seem unstable, most of all where that element is among its competing phases.", "r²SCAN can give a metal moments that are too large, or that the real one lacks, and can choose the wrong order."], "structure": {"cell": {"a": 3.619, "c": 10.11}, "sites": [["V", "2g", 0, 0, 0.3314], ["Co", "1c", 0.5, 0.5, 0], ["Co", "2e", 0, 0.5, 0.5], ["Co", "2h", 0.5, 0.5, 0.3328], ["Co", "4i", 0, 0.5, 0.1683], ["Ga", "1a", 0, 0, 0]], "relaxed_in": "r²SCAN", "starting_structure": "a calculated one from the Alexandria database"}, "values": {"unscreened_plasma_energy_of_free_electrons_eV": 3.33, "least_unscreened_plasma_energy_over_polarisations_eV": 2.09, "polarisation_of_plasmon_and_onset": "across c", "lowest_plasmon_eV": 13.82, "interband_onset_eV": null, "reflectance_percent": {"450 nm": 62, "550 nm": 66, "633 nm": 69, "650 nm": 69}, "permittivity_at_633_nm": {"ε1": -11, "ε2": 41}, "dip_in_reflectance": {"wavelength_nm": 470, "reflectance_percent": 61}, "interband_ε2": {"0.5 eV": 64, "0.75 eV": 62, "1 eV": 55, "1.25 eV": 56, "1.5 eV": 52, "2 eV": 39, "3 eV": 24, "5 eV": 6.3}, "plasmonic_quality_−ε1/ε2_at_633_nm": 0.27, "colour_CIELAB": {"L*": 85, "a*": 1, "b*": 3, "C*": 4}, "sunlight_absorbed_by_an_opaque_piece_percent": 33, "daylight_through_a_10_nm_film_percent": 12, "width_of_hyperbolic_range_eV": 0.0, "absorption_of_a_small_sphere_in_water_um2_per_um3": {"400 to 700 nm": 9.0, "700 to 1350 nm": 2.6}, "mean_interband_ε2_from_800_to_2500_nm": 57}, "ground_state": {"method": "r²SCAN", "program": "dft", "energy_above_hull_meV_per_atom": 107, "magnetic_order": "ferrimagnetic"}, "notes_on_the_results": {"notes": ["The free electrons' plasma energy is 3.33 eV (3.8 across c and 2.1 along c). The plasmon is given for light polarised across c, where the crystal conducts best. That polarisation's ε₁ first rises through zero at 0.56 eV, but with an ε₂ of 72 that is too damped to count as a plasmon. The lowest zero that is sharp, or has little loss, is the plasmon at 13.82 eV.", "Up to 8 eV, the mean ε₂ of the transitions between bands has a local peak of 5.9 at 7.1 eV. For light polarised across c, the ε₂ of the transitions between bands is already over 1 at 0.3 eV, the lowest energy that is looked at, so no onset is given. A clear window, in which it stays under 1 just above the plasmon, is looked for only where the plasmon lies under 5 eV.", "At 633 nm, depending on the polarisation, it reflects 67% across c and 72% along c, a contrast of 5 points.", "The absorption of a small sphere of it in water has no strong, clear peak between 0.5 and 5 eV, but rises to 81 μm² per μm³ by 5 eV. The sphere's plasmon needs ε₁ near −3.5 and a small ε₂.", "From 0.34 eV to 0.55 eV, ε₁ is negative for one polarisation and positive for another, and that is the widest of several such stretches. But to count as hyperbolic it has to be larger in size than ε₂ in both, and no such range is 0.05 eV wide. Within that stretch it comes nearest at 0.43 eV, where ε is −29 + 91i across c and 22 + 69i along c."]}, "run_times": {"this_property": ["r²SCAN single point with independent-particle optics (12 atoms, 726 k-points, 363-point k-mesh for the optics, 201 bands, k·p interpolation between the k-points, spin-polarised): 1.7 min on 16 vCPUs (AMD EPYC)."]}}